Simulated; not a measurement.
{"formula": "Na5Tb4Si4O16F", "space_group": "I-4", "property": "band gap under pressure", "method": {"name": "r²SCAN, from cells of slightly less and more volume with the shape and atoms relaxed, at 0 K", "program": "our DFT code", "known_error": "In our tests of r²SCAN on nine mostly stiff crystals without moments, the gap's dE/d ln V was on average 1.0 eV from the measured one and its dE/dP 7 meV per GPa, though a soft crystal's error per GPa can be many times that; none of those tests used our PAW files with 4f in the core."}, "notes": ["With 4f held in the core, the band edges are those of the other electrons, and the real crystal may have a 4f level between them.", "The remaining notes are on the crystal's structure and ground state.", "Tb is calculated as trivalent, with its 4f electrons held in the core, so their moment and levels are left out. Its PAW file is pslibrary's, regenerated with an added f projector that was set by agreement with VASP.", "Tb's filled 4f level can really lie above the anions' bands, and narrow the gap greatly.", "The gap in r²SCAN is usually too narrow, unless a real 4f level lies inside it."], "values": {"gap_slope_with_pressure_meV_per_GPa": 59.8, "gap_slope_with_log_volume_eV": -7.01, "least_direct_gap_slope_with_log_volume_eV": -7.24, "hydrostatic_bulk_modulus_GPa": 117}, "structure": {"cell": {"a": 11.59, "c": 5.411}, "sites": [["Na", "2a", 0, 0, 0], ["Na", "8g", 0.0891, 0.3945, 0.4889], ["Tb", "8g", 0.1157, 0.8177, 0.4761], ["Si", "8g", 0.1036, 0.2471, 0.9891], ["O", "8g", 0.0339, 0.208, 0.7416], ["O", "8g", 0.0486, 0.1853, 0.2313], ["O", "8g", 0.1092, 0.3869, 0.0191], ["O", "8g", 0.2032, 0.7644, 0.0657], ["F", "2b", 0, 0, 0.5]], "relaxed_in": "r²SCAN", "starting_structure": "a calculated one from the Materials Project"}, "ground_state": {"method": "r²SCAN", "program": "our DFT code", "energy_above_hull_meV_per_atom": 0, "band_gap_eV": 5.62, "magnetic_order_without_4f_moments": "none"}, "notes_on_the_results": {"notes": ["With 2% less and more volume (steps of 0.02 in ln V), and the shape and atoms relaxed, the pressure changes by +2.45 and −2.24 GPa, which is a bulk modulus of 117 GPa. Each 1% of volume changes a by 0.36% and c by 0.29%.", "The r²SCAN gap changes by +141 meV when squeezed and by −139 meV when stretched, so dE/d ln V is −7.01 eV and dE/dP is 59.8 meV per GPa.", "The least direct gap changes by +146 meV when squeezed and by −143 meV when stretched, so its dE/d ln V is −7.24 eV and its dE/dP is 61.8 meV per GPa."]}, "run_times": {"this_property": ["Our DFT code, r²SCAN relaxation in a fixed cell, 5 runs (30 atoms, 160 k-points): from 27 s (2 steps) to 45 s (5 steps) on 16 vCPUs (AMD EPYC), summing to 2.9 min.", "Our DFT code, r²SCAN single point with band energies, 3 runs (30 atoms, 24 k-points, bands at 18 k-points): 10 to 11 s each on 16 vCPUs (AMD EPYC), summing to 32 s.", "Together these used 54 vCPU-minutes."]}}